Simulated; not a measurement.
{"formula": "Tl3BaMn2F9", "space_group": "P-3m1", "property": "Bader charges", "method": {"name": "r²SCAN+U (U = 1.7 eV on Mn), with Bader's analysis of the density", "program": "our DFT code", "known_error": "In our tests on over 100 crystals, our DFT code's and VASP's mean charges of an element differed by 0.01 e in the median, and by about 0.3 e at most, in perchlorates, where our DFT code's match a calculation with all the electrons."}, "notes": ["A Bader charge is not an oxidation state: in a salt it's usually smaller, and in an alloy it also counts how the atoms share the space.", "Our own script averages the atoms' charges, and gives any maximum of the density on a bond between two like atoms of a non-metal or metalloid to those atoms.", "The values leave out spin–orbit coupling.", "The remaining notes are on the crystal's structure and ground state.", "In our tests on five chlorides and bromides, the gap in r²SCAN with a U was up to 1.5 eV too narrow. We have tested no fluoride, whose gap may be several eV too narrow.", "With spin–orbit coupling a gap in r²SCAN+U is usually too narrow, so it needn't be nearer the real one than the gap without.", "r²SCAN+U can choose the wrong magnetic order, or give one to a crystal that really has none."], "caution": "The crystal's structure or ground state is in some doubt; see the notes after the results.", "structure": {"cell": {"a": 6.131, "c": 8.423}, "sites": [["Tl", "1a", 0, 0, 0], ["Tl", "2d", "1/3", "2/3", 0.2522], ["Ba", "1b", 0, 0, 0.5], ["Mn", "2d", "1/3", "2/3", 0.8454], ["F", "3e", 0.5, 0, 0], ["F", "6i", 0.1697, 0.8303, 0.7155]], "relaxed_in": "r²SCAN+U (U = 1.7 eV on Mn)", "starting_structure": "a calculated one from the Alexandria database"}, "values": {"mean_charges_e": {"Tl": 0.86, "Ba": 1.71, "Mn": 1.64, "F": -0.84}, "mean_basin_volumes_Å3": {"Tl": 29.6, "Ba": 25.7, "Mn": 9.7, "F": 15.3}}, "ground_state": {"method": "r²SCAN+U", "program": "our DFT code", "energy_above_hull_meV_per_atom": 58, "magnetic_order": "antiferromagnetic"}, "notes_on_the_results": {"notes": ["The remaining notes are on the crystal's structure and ground state.", "In rougher runs, whose k-points may differ, another magnetic order lies only 2.5 meV per Mn above the one that is given, and has a gap in r²SCAN+U that is about 0.5 eV narrower."]}, "run_times": {"this_property": ["Our DFT code, r²SCAN+U single point with Bader charges (15 atoms, 144 k-points, spin-polarised): 1.8 min on 4 vCPUs (Intel Xeon)."]}}